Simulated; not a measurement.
{"formula": "YZrCu3", "space_group": "Cmcm", "property": "Bader charges", "method": {"name": "r²SCAN, with Bader's analysis of the density", "program": "our DFT code", "known_error": "In our tests on over 100 crystals, our DFT code's and VASP's mean charges of an element differed by 0.01 e in the median, and by about 0.3 e at most, in perchlorates, where our DFT code's match a calculation with all the electrons."}, "notes": ["Sites are numbered by element in the order of the structure's list, and are given only where an element's atoms differ by 0.05 e or more.", "A Bader charge is not an oxidation state: in a salt it's usually smaller, and in an alloy it also counts how the atoms share the space.", "Our own script averages the atoms' charges, and gives any maximum of the density on a bond between two like atoms of a non-metal or metalloid to those atoms.", "Electrons between the atoms, as in an electride, count as an atom's unless the density has a maximum there."], "caution": "The crystal's structure or ground state is in some doubt; see the notes after the results.", "values": {"mean_charges_e": {"Y": 1.67, "Zr": 1.3, "Cu": -0.99}, "charges_of_unlike_sites_e": {"Cu1": -0.94, "Cu2": -0.81, "Cu3": -1.22}, "mean_basin_volumes_Å3": {"Y": 15.3, "Zr": 16.7, "Cu": 19.0}}, "structure": {"cell": {"a": 3.44, "b": 24.824, "c": 4.171}, "sites": [["Y", "4c", 0, 0.0756, 0.25], ["Zr", "4c", 0, 0.7906, 0.25], ["Cu", "4c", 0, 0.377, 0.25], ["Cu", "4c", 0, 0.4755, 0.25], ["Cu", "4c", 0, 0.6783, 0.25]], "relaxed_in": "r²SCAN", "starting_structure": "a calculated one from the Alexandria database"}, "ground_state": {"method": "r²SCAN", "program": "our DFT code", "energy_above_hull_meV_per_atom": 33, "magnetic_order": "ferromagnetic", "kind_of_order_is_decided_in_this_method": false}, "notes_on_the_results": {"notes": ["The remaining notes are on the crystal's structure and ground state.", "The magnetic order is undecided, since the lowest states are too close to rank with confidence. DFT often gives a metal weak moments that the real one lacks, so this one's may not be real."]}, "run_times": {"this_property": ["Our DFT code, r²SCAN single point with Bader charges (10 atoms, 540 k-points, spin-polarised): 46 s on 16 vCPUs (AMD EPYC)."]}}